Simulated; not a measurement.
{"formula": "AgZrO(AsO4)", "space_group": "C2/c", "property": "surface energy and band edges", "of": {"face": "(1 1 0)", "termination": "Ag (out of AgAs), with O at 0.28 Å, As (out of AgAs) at 1.86 Å and O at 1.96 Å beneath it as cut"}, "method": {"name": "r²SCAN on a slab, with HSE06 for the band edges that are marked so", "program": "dft", "known_error": "In our tests on ten faces, ionisation energies were on average 0.4 eV off in HSE06 and 0.8 in r²SCAN, and up to 1.1 and 1.7 too low (MgO), and seven faces' affinities 0.3 and 0.4 eV off on average, and up to 0.9 and 1.2; the surface energy is untested."}, "notes": ["The cut isn't flat, but goes round some atoms.", "The cut breaks 4.7 Ag–O (2.26 Å) and 4.7 Zr–O (2.13 Å) bonds per nm², besides 14.1 Ag–O (2.72 to 2.79 Å) contacts, for the two new faces together.", "The slab is bare and stoichiometric. A learned potential (PET-OMat) chose its cut and starting positions, from which r²SCAN relaxed it, with its middle held. A reconstruction may have been missed.", "The remaining notes are on the crystal's structure and ground state.", "r²SCAN puts Cu's and Ag's filled d levels too high, so such a compound's gap is typically 0.8 to 1.5 eV too narrow, and can close."], "caution": "Some of these results are doubtful; see the notes after them.", "values": {"surface_energy_J_per_m2": 0.86, "ionisation_energy_eV": 6.45, "electron_affinity_eV": 3.84, "ionisation_energy_hse06_eV": 7.29, "electron_affinity_hse06_eV": 3.45, "gap_at_face_eV": 2.61, "tensile_surface_stress_averaged_over_directions_N_per_m": 1.4, "outer_atoms_move_out_from_slab_middle_A": {"Ag": -0.43}}, "structure": {"cell": {"a": 7.191, "b": 9.022, "c": 7.657, "beta": 115.51}, "sites": [["Ag", "4e", 0, 0.3226, 0.25], ["Zr", "4a", 0, 0, 0], ["As", "4e", 0, 0.6751, 0.25], ["O", "4e", 0, 0.0717, 0.25], ["O", "8f", 0.0878, 0.2182, 0.6205], ["O", "8f", 0.1844, 0.4393, 0.9018]], "relaxed_in": "r²SCAN", "starting_structure": "a calculated one from the Alexandria database", "slab": {"atoms": 48, "thickness_A": 15.8, "surface_cell": {"a": 5.77, "b": 7.66, "gamma": 105.6}}}, "ground_state": {"method": "r²SCAN", "program": "dft", "energy_above_hull_meV_per_atom": 27, "magnetic_order": "none"}, "notes_on_the_results": {"notes": ["The surface energy isn't converged with thickness: a thinner slab gives 0.97 J/m².", "The surface stress isn't converged with thickness: a thinner slab gives 0.9 N/m."]}, "run_times": {"this_property": ["The learned potential PET-OMat, first guess at the structure, which DFT may not use (16 atoms): 7 s on 4 vCPUs (Intel Xeon).", "The learned potential PET-OMat, screening and relaxations of candidate slabs, 3 runs (at most 128 atoms): from 4.2 min (1 face) to 20 min (13 faces) on 16 vCPUs (AMD EPYC), summing to 29 min.", "r²SCAN relaxation in a fixed cell, 6 runs (cell with vacuum): from 14 s (32 atoms, 9 k-points, 7 steps) to 2.2 min (64 atoms, 6 k-points, 7 steps) on 16 vCPUs, summing to 6.1 min.", "r²SCAN single point, 9 runs (cell with vacuum): from 8 s (48 atoms, 6 k-points) to 1.9 min (96 atoms, 9 k-points) on 16 vCPUs, summing to 4.1 min.", "r²SCAN single point, 4 runs: from 13 s (16 atoms, 60 k-points) to 30 s (32 atoms, 6 k-points, cell with vacuum) on 4 vCPUs (Intel Xeon), summing to 72 s.", "r²SCAN single point with band energies, 3 runs (cell with vacuum): from 26 s (48 atoms, 12 k-points, bands at 29 k-points) to 3.4 min (64 atoms, 12 k-points, bands at 29 k-points) on 16 vCPUs, summing to 4.6 min.", "r²SCAN single point with band energies, 2 runs (16 atoms, 45 k-points, bands at 1 k-point): 9 to 10 s each on 4 vCPUs (Intel Xeon).", "HSE06 single point, 4 runs: from 9 s (16 atoms, 45 k-points) to 4.4 min (48 atoms, 6 k-points, cell with vacuum) on 16 vCPUs, summing to 6.7 min.", "Together these used 14 vCPU-hours.", "These runs were for 3 cuts of its faces together."]}}